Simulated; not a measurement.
{"material": "CdS/AlAs₀.₂₅Sb₀.₇₅ on MgSe(110)", "family": "junctions between semiconductors of different families", "design": {"substrate": "MgSe", "face": "110", "first": "CdS", "second": "AlAs0.25Sb0.75"}, "junction": "CdS/AlAs₀.₂₅Sb₀.₇₅ on MgSe(110)", "substrate": "MgSe", "face": "110", "method": "VASP. Each layer is strained to the substrate's lattice and relaxed in r²SCAN+rVV10. Its band edges are HSE06's, plus the shift that spin–orbit coupling gives the valence edge in r²SCAN. A superlattice of the two, relaxed in r²SCAN, lines them up. An alloy's conduction edge is the centre of its lowest unfolded valley. Its valence edge comes from the centre of its cell's three top levels, split again by the standard three-band formula, with its parents' calculated splitting under this strain and the cell's own strength of spin–orbit coupling.", "check_against_measurements": {"summary": "Against 14 measured junctions between families, the barrier for holes missed by 0.38 eV on average and by up to 0.75. Ten have germanium or its tin alloy as one side, six of them from one laboratory, and all ten steps came out too large in size. Only two join a III–V to a II–VI, and both came out about 0.2 eV too small. The other two, with silicon and copper chloride, came out 0.6 eV too small, and silicon-rich layers were left out of these rules after that was seen. Ten were measured on (001), where the offset depends on the interface's make-up, and all were calculated on (110). Barriers for electrons missed by 0.34 on average, their changes were no better than predicting none, and the gaps weren't scored.", "properties": {"barrier for holes": {"bar": "missed, with values 0.38 eV off on average against a bar of 0.34, though its error in a change is 0.17 where predicting no change has 0.49", "least_change_taken_as_resolved": "0.65 eV"}}, "failed": {"barrier for electrons": "an error in a change of 0.34 eV, against a bar of 0.17 and 0.33 for predicting no change"}}, "limits": "The atoms are at rest and the interfaces abrupt. Each layer is taken as coherent and uniform, whether or not it could be grown so. This method's gaps are mostly too small, by up to about 0.3 eV in cubic III–V compounds, 0.5 in cubic II–VI ones and 0.9 in ZnO, so it can close a narrow gap that is really open. Real interfaces between families mix and dope each other, which is left out. Against the centre of the top levels in cells of 256 atoms, in r²SCAN without spin–orbit coupling, an alloy's valence edge was mostly within 0.04 eV, but up to 0.12 too low in alloys of very unlike anions, whose highest, partly localised level lay up to 0.18 above it. The small cell also mixes the valleys, so the conduction edge can lie 0.3 eV above the cell's lowest level, and is then uncertain by about 0.1.", "definition": "A barrier is the step in energy that a carrier meets in passing from the first layer into the second, as the mean of the superlattice's two interfaces. For electrons it is the second layer's conduction edge less the first's, and for holes the first layer's valence edge less the second's.", "barriers_eV": {"HSE06": {"electrons": 0.947, "holes": -1.607}, "HSE06 with spin–orbit coupling": {"electrons": 0.947, "holes": -1.761}}, "alignment_as_calculated": "of type II, with electrons in the first layer and holes in the second, whose edges lie 0.26 eV apart (within the method's error of touching)", "first_layer": {"material": "CdS", "cell": "four atoms", "unstrained_a_by_Vegards_law_A": 5.863, "mean_strain_in_plane_percent": 1.21, "strain_along_growth_axis_percent": -1.34, "mean_tensile_stress_in_plane_GPa": 1.1, "mean_bond_lengths_A": {"Cd–S": 2.548}, "band_gap_eV": {"HSE06": 2.025, "HSE06 with spin–orbit coupling": 2.021}, "HSE06_valleys_above_conduction_edge_eV": {"Γ": [-0.0], "L": [1.89, 1.89, 2.04, 2.04], "X": [2.38, 2.38, 2.38], "Δ": [2.48, 2.48, 2.48]}, "r2SCAN_splitting_of_top_two_valence_bands_eV": 0.087, "structure_before_relaxing": {"cell_A": [[4.196, 0.0, 0.0], [0.0, 5.934, 0.0], [0.0, 0.0, 4.116]], "symbols": ["Cd", "S", "Cd", "S"], "positions_A": [[0.0, 0.0, 1.029], [0.0, 1.484, 3.087], [2.098, 2.967, 3.087], [2.098, 4.45, 1.029]]}, "structure_after_relaxing": {"cell_A": [[4.196, 0.0, 0.0], [0.0, 5.934, 0.0], [0.0, 0.0, 4.09]], "symbols": ["Cd", "S", "Cd", "S"], "positions_A": [[0.0, -0.017, 1.023], [-0.0, 1.5, 3.068], [2.098, 2.95, 3.068], [2.098, 4.467, 1.023]]}}, "second_layer": {"material": "AlAs0.25Sb0.75", "cell": "one special quasirandom structure of 32 atoms", "unstrained_a_by_Vegards_law_A": 6.04, "mean_strain_in_plane_percent": -1.75, "strain_along_growth_axis_percent": 1.16, "mean_tensile_stress_in_plane_GPa": -2.3, "mean_bond_lengths_A": {"Al–As": 2.483, "Al–Sb": 2.636}, "band_gap_eV": {"HSE06": 1.364, "HSE06 with spin–orbit coupling": 1.207}, "HSE06_valleys_above_conduction_edge_eV": {"X": [0.24, 0.21, 0.0], "Δ": [0.28, 0.27, 0.07], "L": [0.73, 0.74, 0.45, 0.44], "Γ": [0.82]}, "splitting_of_top_two_valence_bands_from_its_parents_under_this_strain_eV": 0.138, "small_cells_own_highest_level_above_the_valence_edge_eV": -0.009, "structure_before_relaxing": {"cell_A": [[8.392, 0.0, 0.0], [0.0, 11.868, 0.0], [0.0, 0.0, 8.633]], "symbols": ["Al", "As", "Al", "As", "Al", "Sb", "Al", "Sb", "Al", "Sb", "Al", "As", "Al", "Sb", "Al", "As", "Al", "Sb", "Al", "Sb", "Al", "Sb", "Al", "Sb", "Al", "Sb", "Al", "Sb", "Al", "Sb", "Al", "Sb"], "positions_A": [[0.0, 0.0, 1.079], [0.0, 1.484, 3.237], [2.098, 2.967, 3.237], [2.098, 4.45, 1.079], [0.0, 0.0, 5.396], [0.0, 1.484, 7.554], [2.098, 2.967, 7.554], [2.098, 4.45, 5.396], [0.0, 5.934, 1.079], [0.0, 7.418, 3.237], [2.098, 8.901, 3.237], [2.098, 10.384, 1.079], [0.0, 5.934, 5.396], [0.0, 7.418, 7.554], [2.098, 8.901, 7.554], [2.098, 10.384, 5.396], [4.196, 0.0, 1.079], [4.196, 1.484, 3.237], [6.294, 2.967, 3.237], [6.294, 4.45, 1.079], [4.196, 0.0, 5.396], [4.196, 1.484, 7.554], [6.294, 2.967, 7.554], [6.294, 4.45, 5.396], [4.196, 5.934, 1.079], [4.196, 7.418, 3.237], [6.294, 8.901, 3.237], [6.294, 10.384, 1.079], [4.196, 5.934, 5.396], [4.196, 7.418, 7.554], [6.294, 8.901, 7.554], [6.294, 10.384, 5.396]]}, "structure_after_relaxing": {"cell_A": [[8.392, 0.0, 0.0], [0.0, 11.868, 0.0], [0.0, 0.0, 8.641]], "symbols": ["Al", "As", "Al", "As", "Al", "Sb", "Al", "Sb", "Al", "Sb", "Al", "As", "Al", "Sb", "Al", "As", "Al", "Sb", "Al", "Sb", "Al", "Sb", "Al", "Sb", "Al", "Sb", "Al", "Sb", "Al", "Sb", "Al", "Sb"], "positions_A": [[0.111, 0.017, 1.18], [0.07, 1.439, 3.219], [2.007, 2.97, 3.141], [2.079, 4.408, 1.108], [0.125, 0.04, 5.294], [0.055, 1.429, 7.573], [2.089, 3.066, 7.673], [2.083, 4.393, 5.384], [0.118, 5.883, 1.082], [0.058, 7.434, 3.218], [2.095, 9.089, 3.24], [2.071, 10.393, 1.097], [0.021, 5.978, 5.401], [0.057, 7.434, 7.585], [2.078, 9.109, 7.56], [2.072, 10.397, 5.381], [4.08, -0.073, 1.086], [4.157, 1.451, 3.223], [6.414, 2.834, 3.231], [6.308, 4.413, 1.101], [4.066, -0.045, 5.393], [4.139, 1.441, 7.577], [6.3, 2.926, 7.563], [6.312, 4.404, 5.375], [4.073, 5.86, 1.097], [4.132, 7.432, 3.219], [6.291, 8.893, 3.225], [6.313, 10.415, 1.096], [4.176, 5.952, 5.388], [4.135, 7.436, 7.584], [6.306, 8.921, 7.575], [6.312, 10.414, 5.383]]}}, "superlattice_before_relaxing": {"cell_A": [[8.392, 0.0, 0.0], [0.0, 11.868, 0.0], [0.0, 0.0, 33.643]], "symbols": ["Cd", "S", "Cd", "S", "Cd", "S", "Cd", "S", "Cd", "S", "Cd", "S", "Cd", "S", "Cd", "S", "Cd", "S", "Cd", "S", "Cd", "S", "Cd", "S", "Cd", "S", "Cd", "S", "Cd", "S", "Cd", "S", "Cd", "S", "Cd", "S", "Cd", "S", "Cd", "S", "Cd", "S", "Cd", "S", "Cd", "S", "Cd", "S", "Cd", "S", "Cd", "S", "Cd", "S", "Cd", "S", "Cd", "S", "Cd", "S", "Cd", "S", "Cd", "S", "Al", "As", "Al", "As", "Al", "Sb", "Al", "Sb", "Al", "Sb", "Al", "As", "Al", "Sb", "Al", "As", "Al", "Sb", "Al", "Sb", "Al", "Sb", "Al", "Sb", "Al", "Sb", "Al", "Sb", "Al", "Sb", "Al", "Sb", "Al", "As", "Al", "As", "Al", "Sb", "Al", "Sb", "Al", "Sb", "Al", "As", "Al", "Sb", "Al", "As", "Al", "Sb", "Al", "Sb", "Al", "Sb", "Al", "Sb", "Al", "Sb", "Al", "Sb", "Al", "Sb", "Al", "Sb"], "positions_A": [[8.392, 11.851, 1.023], [8.392, 1.5, 3.068], [2.098, 2.95, 3.068], [2.098, 4.467, 1.023], [8.392, 11.851, 5.113], [8.392, 1.5, 7.158], [2.098, 2.95, 7.158], [2.098, 4.467, 5.113], [8.392, 11.851, 9.203], [8.392, 1.5, 11.248], [2.098, 2.95, 11.248], [2.098, 4.467, 9.203], [8.392, 11.851, 13.293], [8.392, 1.5, 15.339], [2.098, 2.95, 15.339], [2.098, 4.467, 13.293], [8.392, 5.917, 1.023], [8.392, 7.434, 3.068], [2.098, 8.884, 3.068], [2.098, 10.401, 1.023], [8.392, 5.917, 5.113], [8.392, 7.434, 7.158], [2.098, 8.884, 7.158], [2.098, 10.401, 5.113], [8.392, 5.917, 9.203], [8.392, 7.434, 11.248], [2.098, 8.884, 11.248], [2.098, 10.401, 9.203], [8.392, 5.917, 13.293], [8.392, 7.434, 15.339], [2.098, 8.884, 15.339], [2.098, 10.401, 13.293], [4.196, 11.851, 1.023], [4.196, 1.5, 3.068], [6.294, 2.95, 3.068], [6.294, 4.467, 1.023], [4.196, 11.851, 5.113], [4.196, 1.5, 7.158], [6.294, 2.95, 7.158], [6.294, 4.467, 5.113], [4.196, 11.851, 9.203], [4.196, 1.5, 11.248], [6.294, 2.95, 11.248], [6.294, 4.467, 9.203], [4.196, 11.851, 13.293], [4.196, 1.5, 15.339], [6.294, 2.95, 15.339], [6.294, 4.467, 13.293], [4.196, 5.917, 1.023], [4.196, 7.434, 3.068], [6.294, 8.884, 3.068], [6.294, 10.401, 1.023], [4.196, 5.917, 5.113], [4.196, 7.434, 7.158], [6.294, 8.884, 7.158], [6.294, 10.401, 5.113], [4.196, 5.917, 9.203], [4.196, 7.434, 11.248], [6.294, 8.884, 11.248], [6.294, 10.401, 9.203], [4.196, 5.917, 13.293], [4.196, 7.434, 15.339], [6.294, 8.884, 15.339], [6.294, 10.401, 13.293], [0.111, 0.017, 17.541], [0.07, 1.439, 19.58], [2.007, 2.97, 19.502], [2.079, 4.408, 17.469], [0.125, 0.04, 21.655], [0.055, 1.429, 23.934], [2.089, 3.066, 24.034], [2.083, 4.393, 21.746], [0.118, 5.883, 17.443], [0.058, 7.434, 19.579], [2.095, 9.089, 19.601], [2.071, 10.393, 17.458], [0.021, 5.978, 21.762], [0.057, 7.434, 23.946], [2.078, 9.109, 23.921], [2.072, 10.397, 21.742], [4.08, 11.795, 17.447], [4.157, 1.451, 19.584], [6.414, 2.834, 19.592], [6.308, 4.413, 17.462], [4.066, 11.823, 21.754], [4.139, 1.441, 23.938], [6.3, 2.926, 23.924], [6.312, 4.404, 21.736], [4.073, 5.86, 17.458], [4.132, 7.432, 19.58], [6.291, 8.893, 19.586], [6.313, 10.415, 17.457], [4.176, 5.952, 21.749], [4.135, 7.436, 23.945], [6.306, 8.921, 23.936], [6.312, 10.414, 21.744], [0.111, 0.017, 26.182], [0.07, 1.439, 28.221], [2.007, 2.97, 28.142], [2.079, 4.408, 26.11], [0.125, 0.04, 30.296], [0.055, 1.429, 32.575], [2.089, 3.066, 32.675], [2.083, 4.393, 30.386], [0.118, 5.883, 26.084], [0.058, 7.434, 28.219], [2.095, 9.089, 28.242], [2.071, 10.393, 26.099], [0.021, 5.978, 30.403], [0.057, 7.434, 32.587], [2.078, 9.109, 32.562], [2.072, 10.397, 30.383], [4.08, 11.795, 26.088], [4.157, 1.451, 28.225], [6.414, 2.834, 28.233], [6.308, 4.413, 26.103], [4.066, 11.823, 30.395], [4.139, 1.441, 32.578], [6.3, 2.926, 32.565], [6.312, 4.404, 30.377], [4.073, 5.86, 26.099], [4.132, 7.432, 28.22], [6.291, 8.893, 28.227], [6.313, 10.415, 26.098], [4.176, 5.952, 30.389], [4.135, 7.436, 32.586], [6.306, 8.921, 32.577], [6.312, 10.414, 30.385]]}, "superlattice_after_relaxing": {"cell_A": [[8.392, 0.0, 0.0], [0.0, 11.868, 0.0], [0.0, 0.0, 33.643]], "symbols": ["Cd", "S", "Cd", "S", "Cd", "S", "Cd", "S", "Cd", "S", "Cd", "S", "Cd", "S", "Cd", "S", "Cd", "S", "Cd", "S", "Cd", "S", "Cd", "S", "Cd", "S", "Cd", "S", "Cd", "S", "Cd", "S", "Cd", "S", "Cd", "S", "Cd", "S", "Cd", "S", "Cd", "S", "Cd", "S", "Cd", "S", "Cd", "S", "Cd", "S", "Cd", "S", "Cd", "S", "Cd", "S", "Cd", "S", "Cd", "S", "Cd", "S", "Cd", "S", "Al", "As", "Al", "As", "Al", "Sb", "Al", "Sb", "Al", "Sb", "Al", "As", "Al", "Sb", "Al", "As", "Al", "Sb", "Al", "Sb", "Al", "Sb", "Al", "Sb", "Al", "Sb", "Al", "Sb", "Al", "Sb", "Al", "Sb", "Al", "As", "Al", "As", "Al", "Sb", "Al", "Sb", "Al", "Sb", "Al", "As", "Al", "Sb", "Al", "As", "Al", "Sb", "Al", "Sb", "Al", "Sb", "Al", "Sb", "Al", "Sb", "Al", "Sb", "Al", "Sb", "Al", "Sb"], "positions_A": [[8.392, 11.753, 0.94], [8.39, 1.274, 3.096], [2.097, 2.714, 3.041], [2.102, 4.31, 1.002], [8.395, 11.623, 5.145], [8.393, 1.262, 7.202], [2.097, 2.726, 7.162], [2.097, 4.23, 5.102], [8.395, 11.628, 9.27], [8.387, 1.248, 11.347], [2.096, 2.701, 11.279], [2.097, 4.224, 9.231], [8.396, 11.601, 13.415], [8.452, 1.327, 15.469], [2.098, 2.944, 15.517], [2.101, 4.234, 13.311], [8.396, 5.844, 0.948], [8.398, 7.208, 3.114], [2.098, 8.657, 2.975], [2.102, 10.232, 0.903], [8.396, 5.688, 5.157], [8.395, 7.205, 7.2], [2.097, 8.671, 7.145], [2.096, 10.157, 5.063], [8.395, 5.689, 9.254], [8.389, 7.197, 11.309], [2.095, 8.654, 11.295], [2.095, 10.158, 9.229], [8.394, 5.668, 13.351], [8.455, 7.241, 15.404], [2.09, 8.887, 15.61], [2.096, 10.148, 13.364], [4.198, 11.757, 0.985], [4.197, 1.281, 3.129], [6.294, 2.722, 3.026], [6.291, 4.302, 0.969], [4.192, 11.614, 5.16], [4.194, 1.266, 7.201], [6.294, 2.723, 7.145], [6.294, 4.236, 5.088], [4.191, 11.62, 9.254], [4.199, 1.254, 11.313], [6.295, 2.718, 11.253], [6.293, 4.232, 9.206], [4.192, 11.59, 13.356], [4.132, 1.316, 15.39], [6.289, 2.792, 15.44], [6.289, 4.229, 13.302], [4.192, 5.867, 0.917], [4.19, 7.207, 3.102], [6.294, 8.633, 3.052], [6.292, 10.226, 1.017], [4.191, 5.69, 5.15], [4.192, 7.203, 7.199], [6.294, 8.658, 7.154], [6.295, 10.167, 5.097], [4.192, 5.692, 9.259], [4.198, 7.201, 11.318], [6.296, 8.659, 11.252], [6.295, 10.172, 9.207], [4.191, 5.685, 13.372], [4.131, 7.232, 15.45], [6.298, 8.71, 15.457], [6.296, 10.15, 13.312], [0.094, 0.204, 17.478], [0.065, 1.648, 19.521], [2.005, 3.189, 19.514], [2.072, 4.617, 17.507], [0.122, 0.253, 21.606], [0.052, 1.645, 23.886], [2.088, 3.278, 24.032], [2.082, 4.607, 21.75], [0.1, 6.055, 17.36], [0.058, 7.657, 19.486], [2.098, 9.319, 19.651], [2.079, 10.631, 17.561], [0.023, 6.198, 21.684], [0.057, 7.645, 23.885], [2.081, 9.318, 23.921], [2.072, 10.619, 21.767], [4.095, 11.996, 17.349], [4.162, 1.663, 19.501], [6.416, 3.049, 19.624], [6.308, 4.591, 17.495], [4.068, 12.041, 21.691], [4.141, 1.658, 23.884], [6.3, 3.145, 23.933], [6.313, 4.625, 21.75], [4.084, 6.019, 17.402], [4.132, 7.65, 19.5], [6.289, 9.122, 19.596], [6.308, 10.593, 17.439], [4.175, 6.167, 21.679], [4.139, 7.647, 23.884], [6.307, 9.134, 23.942], [6.311, 10.63, 21.753], [0.109, 0.229, 26.127], [0.075, 1.661, 28.153], [2.009, 3.199, 28.141], [2.079, 4.627, 26.099], [0.115, 0.265, 30.21], [0.015, 1.624, 32.475], [2.096, 3.17, 32.656], [2.08, 4.602, 30.41], [0.116, 6.099, 26.028], [0.065, 7.645, 28.165], [2.097, 9.309, 28.22], [2.073, 10.611, 26.08], [0.01, 6.192, 30.346], [0.013, 7.636, 32.524], [2.089, 9.215, 32.461], [2.071, 10.621, 30.357], [4.083, 12.012, 26.037], [4.154, 1.669, 28.173], [6.415, 3.041, 28.24], [6.308, 4.629, 26.112], [4.077, 12.042, 30.338], [4.184, 1.627, 32.53], [6.299, 3.155, 32.62], [6.315, 4.605, 30.397], [4.075, 6.075, 26.037], [4.128, 7.644, 28.155], [6.292, 9.095, 28.247], [6.312, 10.621, 26.111], [4.188, 6.149, 30.305], [4.184, 7.641, 32.468], [6.302, 9.159, 32.628], [6.316, 10.632, 30.406]]}, "run_times": ["r²SCAN+rVV10 relaxation of a strained layer in VASP, 2 runs (4 to 32 atoms): 110 to 1,493 s each on 16 vCPUs (AMD EPYC).", "r²SCAN and HSE06 levels of a strained layer in VASP, 2 runs (4 to 32 atoms): 142 to 765 s each on 16 vCPUs (AMD EPYC).", "r²SCAN levels of a strained layer, without and with spin–orbit coupling, in VASP, 2 runs (4 to 32 atoms): 64 to 497 s each on 16 vCPUs (AMD EPYC).", "r²SCAN relaxation of the superlattice in VASP (128 atoms): 4,352 s on 60 vCPUs (AMD EPYC)."]}